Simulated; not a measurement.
{"material": "TiGe₂ on ZnS(110)", "family": "semiconductors under one contact", "design": {"semiconductor": "ZnS", "face": "(110)", "contact": "TiGe2"}, "name": "TiGe₂ on ZnS(110)", "semiconductor": "ZnS", "semiconductor_face": "(110)", "contact": "TiGe2", "contact_structure": "C54", "contact_space_group": "Fddd", "spin": "none, so any magnetic order is left out", "terminating_element": null, "segregated_element": null, "method": "Periodic cells of alternating semiconductor and contact, each with two interfaces and its own orientation of the contact, which takes the strain. The learned potential PET-MAD chose each cell's endings and arrangement. Our DFT code then relaxed all but the semiconductor's middle in r²SCAN (PAW, 480 eV). A barrier joins r²SCAN's Fermi level to the bulk's HSE06 band edges through the electrostatic potential in that middle, with spin–orbit coupling in the valence edge. It and the interface energy are means of the cell's two interfaces. The interface energy is against the bulk semiconductor and the strained contact, whose strain energy is the learned potential's, at the chemical potentials given, which are in the middle of any range that is left free, and against the pure element for any added atoms. That with no reservoir has each cell at the potentials that favour it least, of those that the two crystals allow. A relaxation has settled once its forces are under 0.12 eV/Å and the next step promises under 0.03 eV, or once they are under 0.35 eV/Å and two steps have gained under 0.03 eV.", "check_against_measurements": {"summary": "The calculated electron barriers were compared with 84 published values, for cleanly laid metals and a few silicides on 16 semiconductors, and their difference between two semiconductors under one contact was 0.42 eV off (root mean square), or 0.38 eV without two partly finished cases. Diamond, SiC, GaN and ZnO were then set aside, as their barriers had been 0.6 to 1.2 eV off in separate checks of changing the contact, and on the other eleven it was 0.30 eV off, against 0.58 eV for predicting none, with barriers that were 0.16 eV too low on average, and nearly 0.4 eV on ZnS, ZnTe and CdTe. The difference between two contacts on one III–V crystal was worse than predicting none, and so was that between two nitrides or other such compounds on Si or Ge. On Ge, counting a later comparison, six of the seven contacts that were calculated under 0.35 eV measure 0.49 to 0.60. The ordered alloys, InAs, GaSb, AlSb, AlP, BP, BAs, BeTe, CdSe, the polar faces of CdS, compound contacts on any of these but Si and Ge, hole barriers, interface energies and the effect of changing the face are unchecked.", "properties": {"electron barrier": {"bar": "missed, with an error in a change of 0.42 eV, against a bar of 0.40 and 1.50 for predicting no change, once two partly finished cases are counted", "least_change_taken_as_resolved": "0.45 eV"}}, "failed": {"a barrier's change between two contacts on one III–V crystal": "an error in a change of 0.22 eV, against a bar of 0.40 and 0.17 for predicting no change", "a barrier's change between two nitrides or other such compounds on Si or Ge": "an error in a change of 0.36 eV, against a bar of 0.40 and 0.26 for predicting no change"}}, "notes": ["every interface is clean and at 0 K; the search lets the outer 3 to 4 Å of each crystal mix, which for a reactive metal can take up most or all of the contact, as that may be only 11 Å thick", "the search is short and can miss the lowest arrangement, and the barriers have no image lowering or band bending", "the k-mesh is shifted to leave out the zone's centre, so states at a band's very edge aren't sampled; a negative barrier means that the Fermi level lies in the band, and its size is rough", "VASP supplied the band edges' small steps from the k-mesh to the true extrema, and the spin–orbit shift"], "caution": "Some of these results are doubtful; see the notes after them.", "electron_barrier_eV": 1.31, "hole_barrier_eV": 2.05, "hse06_band_gap_eV": 3.36, "interface_energy_J_per_m2": 0.52, "interface_energy_with_no_reservoir_J_per_m2": 1.36, "values_are": "means over the cells", "cells_without_a_result": 0, "barrier_standard_error_eV": 0.12, "barrier_standard_error_is": "from these cells' scatter", "chemical_potentials_against_the_elements_eV": {"Zn": -0.98, "S": -0.98, "Ti": -0.6, "Ge": -0.3}, "cells": [{"contact_face": "(011)", "contact_strains_percent": [7.0, -6.9], "area_angstrom2": 61.6, "formula": "Ge32S40Ti22Zn35", "electron_barrier_eV": 1.19, "hole_barrier_eV": 2.17, "interface_energy_J_per_m2": 0.3, "k_mesh": [6, 2, 1], "largest_force_eV_per_angstrom": 0.038, "relaxation_settled": true, "thickest_mixed_layer_angstrom": 0.3, "contact_atoms": 54, "contact_atoms_over_3.6_angstrom_from_the_semiconductors": 36, "structure_from_the_learned_potential": {"lattice_angstrom": [[0.0, 5.388, 0.0], [-11.43, 0.0, 0.0], [2.254, -0.156, 38.6]], "species": ["Ti", "Ti", "Ti", "Ti", "Ge", "Ge", "Ge", "Ge", "Ge", "Ge", "Ge", "Ge", "Ti", "Ti", "Ti", "Ti", "Zn", "Ti", "S", "S", "S", "S", "S", "S", "Zn", "Zn", "Zn", "Zn", "Zn", "Zn", "S", "S", "S", "S", "S", "S", "Zn", "Zn", "Zn", "S", "S", "S", "Zn", "Zn", "Zn", "S", "S", "S", "Zn", "Zn", "Zn", "S", "S", "S", "Zn", "Zn", "Zn", "S", "S", "S", "Zn", "Zn", "Zn", "S", "S", "S", "Zn", "Zn", "Zn", "S", "S", "S", "Zn", "Zn", "Zn", "S", "S", "S", "Zn", "Zn", "Zn", "Zn", "S", "Zn", "S", "Zn", "S", "Ti", "S", "S", "Zn", "S", "S", "Ti", "Ti", "Ti", "Ti", "Ge", "Ge", "Ge", "Ge", "Ge", "Ge", "Ge", "Ge", "Ti", "Ti", "Ti", "Ti", "Ge", "Ge", "Ge", "Ge", "Ge", "Ge", "Ge", "Ge", "Ti", "Ti", "Ti", "Ti", "Ge", "Ge", "Ge", "Ge", "Ge", "Ge", "Ge", "Ge"], "cartesian_positions_angstrom": [[-4.113, 2.256, -16.124], [-9.927, 2.26, -16.109], [-1.295, 1.089, -16.099], [-6.975, 1.018, -16.103], [-6.128, 3.65, -15.223], [-3.19, 5.015, -15.138], [-9.067, 5.118, -15.106], [-0.438, 3.585, -14.952], [-7.997, 2.235, -14.015], [-10.928, 1.099, -13.852], [-5.096, 1.168, -13.847], [-2.37, 2.065, -13.788], [-7.115, 5.059, -13.358], [-4.336, 3.739, -13.307], [-9.913, 3.732, -13.083], [-1.492, 4.898, -12.981], [-9.187, 1.291, -11.859], [-3.757, 1.435, -11.537], [-8.143, 4.363, -11.425], [-0.096, 3.924, -11.345], [-3.368, 4.339, -11.291], [-5.609, 1.365, -9.704], [-1.981, 1.435, -9.626], [-9.565, 1.371, -9.529], [-0.064, 5.425, -9.572], [-7.611, 5.494, -9.412], [-3.76, 5.411, -9.153], [-5.71, 2.641, -7.701], [-1.875, 2.688, -7.66], [-9.554, 2.775, -7.66], [-0.032, 4.096, -7.636], [-7.583, 4.033, -7.638], [-3.813, 3.966, -7.476], [-1.895, 1.358, -5.732], [-9.519, 1.378, -5.756], [-5.728, 1.352, -5.745], [-11.418, 0.013, -5.706], [-7.627, -0.002, -5.712], [-3.811, 0.039, -5.652], [-11.43, 4.041, -3.81], [-7.62, 4.041, -3.81], [-3.81, 4.041, -3.81], [-9.525, 2.694, -3.81], [-5.715, 2.694, -3.81], [-1.905, 2.694, -3.81], [-9.525, 1.347, -1.905], [-5.715, 1.347, -1.905], [-1.905, 1.347, -1.905], [-7.62, 0.0, -1.905], [-3.81, 0.0, -1.905], [-11.43, 0.0, -1.905], [-7.62, 4.041, 0.0], [-3.81, 4.041, 0.0], [-11.43, 4.041, 0.0], [-5.715, 2.694, 0.0], [-1.905, 2.694, 0.0], [-9.525, 2.694, 0.0], [-5.715, 1.347, 1.905], [-1.905, 1.347, 1.905], [-9.525, 1.347, 1.905], [-3.81, 0.0, 1.905], [-11.43, 0.0, 1.905], [-7.62, 0.0, 1.905], [-3.81, 4.041, 3.81], [-11.43, 4.041, 3.81], [-7.62, 4.041, 3.81], [-1.905, 2.694, 3.81], [-9.525, 2.694, 3.81], [-5.715, 2.694, 3.81], [-1.892, 1.337, 5.706], [-9.511, 1.373, 5.744], [-5.738, 1.342, 5.727], [-11.411, 0.015, 5.705], [-7.624, -0.029, 5.75], [-3.821, 0.025, 5.672], [-3.803, 3.919, 7.467], [-0.035, 4.135, 7.662], [-7.596, 4.04, 7.724], [-9.567, 2.783, 7.616], [-1.848, 2.679, 7.599], [-5.732, 2.608, 7.692], [-3.61, 5.305, 9.203], [-9.598, 1.425, 9.491], [-7.661, 5.465, 9.586], [-5.553, 1.136, 9.534], [-0.116, 5.452, 9.634], [-2.001, 1.506, 9.595], [-3.997, 2.068, 11.33], [-3.188, 4.398, 11.389], [-0.166, 3.846, 11.397], [-9.639, 2.522, 11.512], [-8.557, 4.689, 11.622], [-5.931, 3.277, 11.719], [-1.81, 3.576, 13.156], [-10.398, 4.876, 13.202], [-4.723, 4.734, 13.208], [-7.533, 3.54, 13.371], [-0.948, 0.991, 13.926], [-3.758, 1.934, 13.944], [-9.508, 2.042, 14.042], [-6.63, 0.81, 14.121], [-2.819, 4.907, 15.109], [-11.433, 3.484, 15.129], [-8.597, 4.872, 15.246], [-5.618, 3.457, 15.263], [-1.96, 2.079, 16.151], [-7.668, 2.123, 16.167], [-10.555, 0.898, 16.17], [-4.764, 0.862, 16.221], [-6.614, 4.873, 17.332], [-0.924, 4.862, 17.304], [-3.782, 3.501, 17.293], [-9.507, 3.496, 17.319], [-2.957, 0.839, 18.246], [-8.678, 0.842, 18.214], [-5.828, 2.124, 18.257], [-0.125, 2.134, 18.22], [-7.646, 3.58, 19.338], [-1.922, 3.572, 19.321], [-10.474, 4.8, 19.341], [-4.778, 4.796, 19.351], [-3.744, 2.147, 20.434], [-9.447, 2.121, 20.421], [-0.854, 0.864, 20.421], [-6.611, 0.826, 20.463], [-0.041, 3.507, 21.357], [-5.799, 3.476, 21.378], [-2.889, 4.898, 21.328], [-8.649, 4.838, 21.425]]}, "structure_relaxed_in_r2scan": {"lattice_angstrom": [[0.0, 5.388, 0.0], [-11.43, 0.0, 0.0], [2.265, -0.163, 38.587]], "species": ["Ti", "Ti", "Ti", "Ti", "Ge", "Ge", "Ge", "Ge", "Ge", "Ge", "Ge", "Ge", "Ti", "Ti", "Ti", "Ti", "Zn", "Ti", "S", "S", "S", "S", "S", "S", "Zn", "Zn", "Zn", "Zn", "Zn", "Zn", "S", "S", "S", "S", "S", "S", "Zn", "Zn", "Zn", "S", "S", "S", "Zn", "Zn", "Zn", "S", "S", "S", "Zn", "Zn", "Zn", "S", "S", "S", "Zn", "Zn", "Zn", "S", "S", "S", "Zn", "Zn", "Zn", "S", "S", "S", "Zn", "Zn", "Zn", "S", "S", "S", "Zn", "Zn", "Zn", "S", "S", "S", "Zn", "Zn", "Zn", "Zn", "S", "Zn", "S", "Zn", "S", "Ti", "S", "S", "Zn", "S", "S", "Ti", "Ti", "Ti", "Ti", "Ge", "Ge", "Ge", "Ge", "Ge", "Ge", "Ge", "Ge", "Ti", "Ti", "Ti", "Ti", "Ge", "Ge", "Ge", "Ge", "Ge", "Ge", "Ge", "Ge", "Ti", "Ti", "Ti", "Ti", "Ge", "Ge", "Ge", "Ge", "Ge", "Ge", "Ge", "Ge"], "cartesian_positions_angstrom": [[-4.118, 2.237, -16.102], [-9.945, 2.275, -16.091], [-1.32, 1.056, -16.121], [-6.983, 1.01, -16.074], [-6.117, 3.643, -15.183], [-3.225, 5.008, -15.117], [-9.087, 5.104, -15.118], [-0.452, 3.667, -14.99], [-8.04, 2.246, -14.02], [-10.95, 1.102, -13.872], [-5.139, 1.156, -13.834], [-2.359, 2.06, -13.818], [-7.147, 5.09, -13.361], [-4.298, 3.686, -13.276], [-9.904, 3.725, -13.068], [-1.496, 4.929, -12.971], [-9.179, 1.242, -11.873], [-3.68, 1.461, -11.572], [-8.095, 4.352, -11.409], [-0.109, 3.893, -11.347], [-3.349, 4.366, -11.276], [-5.614, 1.371, -9.68], [-1.967, 1.429, -9.593], [-9.566, 1.366, -9.544], [-0.068, 5.407, -9.59], [-7.599, 5.498, -9.411], [-3.771, 5.417, -9.151], [-5.709, 2.638, -7.705], [-1.864, 2.696, -7.654], [-9.553, 2.77, -7.676], [-0.02, 4.094, -7.63], [-7.585, 4.03, -7.63], [-3.813, 3.965, -7.471], [-1.895, 1.356, -5.723], [-9.517, 1.377, -5.757], [-5.728, 1.35, -5.736], [-11.416, 0.016, -5.709], [-7.627, -0.003, -5.716], [-3.811, 0.04, -5.656], [-11.43, 4.041, -3.81], [-7.62, 4.041, -3.81], [-3.81, 4.041, -3.81], [-9.525, 2.694, -3.81], [-5.715, 2.694, -3.81], [-1.905, 2.694, -3.81], [-9.525, 1.347, -1.905], [-5.715, 1.347, -1.905], [-1.905, 1.347, -1.905], [-7.62, 0.0, -1.905], [-3.81, 0.0, -1.905], [-11.43, 0.0, -1.905], [-7.62, 4.041, 0.0], [-3.81, 4.041, 0.0], [-11.43, 4.041, 0.0], [-5.715, 2.694, 0.0], [-1.905, 2.694, 0.0], [-9.525, 2.694, 0.0], [-5.715, 1.347, 1.905], [-1.905, 1.347, 1.905], [-9.525, 1.347, 1.905], [-3.81, 0.0, 1.905], [-11.43, 0.0, 1.905], [-7.62, 0.0, 1.905], [-3.81, 4.041, 3.81], [-11.43, 4.041, 3.81], [-7.62, 4.041, 3.81], [-1.905, 2.694, 3.81], [-9.525, 2.694, 3.81], [-5.715, 2.694, 3.81], [-1.9, 1.341, 5.706], [-9.519, 1.368, 5.74], [-5.739, 1.342, 5.726], [-11.423, 0.014, 5.711], [-7.626, -0.026, 5.753], [-3.824, 0.022, 5.682], [-3.812, 3.924, 7.477], [-0.044, 4.126, 7.658], [-7.609, 4.035, 7.709], [-9.58, 2.782, 7.621], [-1.86, 2.668, 7.625], [-5.734, 2.614, 7.702], [-3.64, 5.316, 9.219], [-9.614, 1.414, 9.487], [-7.662, 5.451, 9.584], [-5.58, 1.153, 9.538], [-0.142, 5.458, 9.629], [-2.016, 1.5, 9.614], [-4.103, 2.151, 11.388], [-3.16, 4.365, 11.37], [-0.158, 3.858, 11.401], [-9.645, 2.524, 11.501], [-8.58, 4.688, 11.61], [-5.944, 3.517, 11.581], [-1.811, 3.496, 13.11], [-10.389, 4.915, 13.202], [-4.707, 4.772, 13.187], [-7.512, 3.489, 13.323], [-0.904, 0.998, 13.96], [-3.778, 1.946, 13.933], [-9.49, 2.045, 14.022], [-6.584, 0.859, 14.046], [-2.781, 4.865, 15.099], [-11.415, 3.498, 15.115], [-8.526, 4.885, 15.197], [-5.611, 3.476, 15.223], [-1.958, 2.077, 16.13], [-7.64, 2.109, 16.145], [-10.511, 0.867, 16.153], [-4.749, 0.839, 16.203], [-6.611, 4.829, 17.286], [-0.91, 4.826, 17.27], [-3.764, 3.523, 17.272], [-9.488, 3.522, 17.258], [-2.916, 0.839, 18.259], [-8.638, 0.854, 18.227], [-5.781, 2.112, 18.259], [-0.07, 2.115, 18.229], [-7.642, 3.577, 19.323], [-1.91, 3.567, 19.318], [-10.472, 4.772, 19.315], [-4.777, 4.772, 19.34], [-3.761, 2.109, 20.42], [-9.486, 2.118, 20.392], [-0.896, 0.846, 20.379], [-6.63, 0.844, 20.432], [-0.049, 3.523, 21.364], [-5.802, 3.502, 21.39], [-2.895, 4.842, 21.352], [-8.664, 4.815, 21.394]]}}, {"contact_face": "(011)", "contact_strains_percent": [7.0, 3.4], "area_angstrom2": 102.6, "formula": "Ge48S66Ti33Zn62", "electron_barrier_eV": 1.2, "hole_barrier_eV": 2.16, "interface_energy_J_per_m2": 0.52, "rough_electron_barriers_at_the_semiconductors_upper_and_lower_faces_from_the_field_in_its_middle_eV": [1.12, 1.28], "k_mesh": [6, 2, 1], "largest_force_eV_per_angstrom": 0.102, "relaxation_settled": true, "thickest_mixed_layer_angstrom": 0.5, "contact_atoms": 81, "contact_atoms_over_3.6_angstrom_from_the_semiconductors": 46, "structure_from_the_learned_potential": {"lattice_angstrom": [[0.0, 5.388, 0.0], [-19.049, 0.0, 0.0], [9.34, -0.166, 38.08]], "species": ["Ti", "Ti", "Ti", "Ti", "Ti", "Ti", "Ge", "Ge", "Ge", "Ge", "Ge", "Ge", "Ge", "Ge", "Ge", "Ge", "Ge", "Ge", "Ti", "Ti", "Ti", "Ti", "Ti", "Ti", "Ti", "Zn", "Zn", "Zn", "S", "S", "Zn", "S", "S", "S", "S", "S", "S", "S", "S", "Zn", "Zn", "S", "Zn", "Zn", "Zn", "Zn", "Zn", "Zn", "Zn", "Zn", "S", "S", "S", "S", "S", "S", "S", "S", "S", "S", "Zn", "Zn", "Zn", "Zn", "Zn", "S", "S", "S", "S", "S", "Zn", "Zn", "Zn", "Zn", "Zn", "S", "S", "S", "S", "S", "Zn", "Zn", "Zn", "Zn", "Zn", "S", "S", "S", "S", "S", "Zn", "Zn", "Zn", "Zn", "Zn", "S", "S", "S", "S", "S", "Zn", "Zn", "Zn", "Zn", "Zn", "S", "S", "S", "S", "S", "Zn", "Zn", "Zn", "Zn", "Zn", "S", "S", "S", "S", "S", "Zn", "Zn", "Zn", "Zn", "Zn", "S", "S", "S", "S", "S", "Zn", "Zn", "Zn", "Zn", "Zn", "Zn", "Zn", "Zn", "S", "Zn", "Zn", "S", "S", "S", "S", "S", "S", "S", "S", "S", "Ti", "Zn", "Zn", "Zn", "Ti", "Ti", "Ti", "Ti", "Ti", "Ti", "Ti", "Ge", "Ge", "Ge", "Ge", "Ge", "Ge", "Ge", "Ge", "Ge", "Ge", "Ge", "Ge", "Ti", "Ti", "Ti", "Ti", "Ti", "Ti", "Ge", "Ge", "Ge", "Ge", "Ge", "Ge", "Ge", "Ge", "Ge", "Ge", "Ge", "Ge", "Ti", "Ti", "Ti", "Ti", "Ti", "Ti", "Ge", "Ge", "Ge", "Ge", "Ge", "Ge", "Ge", "Ge", "Ge", "Ge", "Ge", "Ge"], "cartesian_positions_angstrom": [[-10.949, 0.886, -16.132], [-14.143, 2.312, -16.056], [-1.441, 2.353, -16.006], [-4.62, 0.898, -16.029], [-7.764, 2.319, -16.054], [-17.266, 0.912, -15.949], [-9.925, 3.594, -15.186], [-6.726, 4.967, -15.119], [-13.038, 5.011, -15.117], [-0.37, 5.024, -15.031], [-3.584, 3.595, -15.029], [-16.244, 3.574, -15.018], [-11.979, 2.202, -14.091], [-8.867, 0.933, -14.102], [-2.523, 0.956, -14.034], [-5.694, 2.215, -14.035], [-18.367, 2.304, -13.913], [-15.095, 1.0, -13.8], [-7.924, 3.627, -13.298], [-10.962, 4.946, -13.273], [-14.152, 3.708, -13.222], [-4.712, 4.97, -13.193], [-1.541, 3.731, -13.154], [-17.335, 4.952, -13.15], [-13.153, 1.291, -11.905], [-10.129, 1.725, -11.895], [-1.294, 1.37, -11.849], [-16.855, 1.993, -11.809], [-9.582, 3.911, -11.624], [-6.61, 4.623, -11.61], [-5.395, 2.546, -11.531], [-0.09, 4.665, -11.519], [-12.59, 4.417, -11.521], [-3.407, 3.928, -11.456], [-15.82, 4.065, -11.449], [-9.562, 1.181, -9.572], [-17.176, 1.391, -9.506], [-1.871, 1.388, -9.515], [-5.585, 1.433, -9.523], [-7.515, 5.451, -9.574], [-3.704, 5.38, -9.561], [-13.472, 1.376, -9.5], [-15.377, 5.335, -9.479], [-11.558, 5.376, -9.423], [-0.001, 5.449, -9.307], [-9.496, 2.642, -7.748], [-1.931, 2.732, -7.618], [-17.135, 2.696, -7.596], [-5.672, 2.738, -7.607], [-13.371, 2.717, -7.569], [-7.606, 4.034, -7.71], [-3.796, 4.099, -7.619], [-11.437, 3.971, -7.632], [-15.254, 4.05, -7.582], [-19.042, 4.015, -7.552], [-13.322, 1.329, -5.715], [-9.516, 1.361, -5.76], [-5.729, 1.353, -5.727], [-1.909, 1.366, -5.722], [-17.146, 1.346, -5.706], [-11.399, -0.012, -5.726], [-7.628, -0.024, -5.753], [-3.813, 0.026, -5.698], [-0.013, 0.017, -5.683], [-15.242, 0.016, -5.685], [-11.43, 4.041, -3.81], [-7.62, 4.041, -3.81], [-3.81, 4.041, -3.81], [0.0, 4.041, -3.81], [-15.24, 4.041, -3.81], [-9.525, 2.694, -3.81], [-5.715, 2.694, -3.81], [-1.905, 2.694, -3.81], [-17.144, 2.694, -3.81], [-13.335, 2.694, -3.81], [-9.525, 1.347, -1.905], [-5.715, 1.347, -1.905], [-1.905, 1.347, -1.905], [-17.144, 1.347, -1.905], [-13.335, 1.347, -1.905], [-7.62, 0.0, -1.905], [-3.81, 0.0, -1.905], [0.0, 0.0, -1.905], [-15.24, 0.0, -1.905], [-11.43, 0.0, -1.905], [-7.62, 4.041, 0.0], [-3.81, 4.041, 0.0], [0.0, 4.041, 0.0], [-15.24, 4.041, 0.0], [-11.43, 4.041, 0.0], [-5.715, 2.694, 0.0], [-1.905, 2.694, 0.0], [-17.144, 2.694, 0.0], [-13.335, 2.694, 0.0], [-9.525, 2.694, 0.0], [-5.715, 1.347, 1.905], [-1.905, 1.347, 1.905], [-17.144, 1.347, 1.905], [-13.335, 1.347, 1.905], [-9.525, 1.347, 1.905], [-3.81, 0.0, 1.905], [0.0, 0.0, 1.905], [-15.24, 0.0, 1.905], [-11.43, 0.0, 1.905], [-7.62, 0.0, 1.905], [-3.81, 4.041, 3.81], [0.0, 4.041, 3.81], [-15.24, 4.041, 3.81], [-11.43, 4.041, 3.81], [-7.62, 4.041, 3.81], [-1.905, 2.694, 3.81], [-17.144, 2.694, 3.81], [-13.335, 2.694, 3.81], [-9.525, 2.694, 3.81], [-5.715, 2.694, 3.81], [-1.916, 1.33, 5.697], [-17.125, 1.356, 5.714], [-13.321, 1.361, 5.743], [-9.529, 1.364, 5.785], [-5.733, 1.356, 5.755], [0.019, 0.046, 5.636], [-15.225, 0.006, 5.708], [-11.417, -0.02, 5.75], [-7.639, -0.013, 5.73], [-3.838, 0.013, 5.676], [-19.04, 3.987, 7.45], [-3.783, 4.032, 7.563], [-7.625, 4.012, 7.658], [-15.288, 4.083, 7.639], [-11.421, 4.05, 7.719], [-1.896, 2.695, 7.562], [-13.378, 2.752, 7.632], [-5.701, 2.707, 7.67], [-17.126, 2.668, 7.637], [-9.531, 2.646, 7.769], [-19.04, 5.344, 9.205], [-3.674, 5.436, 9.351], [-7.508, 5.425, 9.476], [-13.496, 1.361, 9.493], [-11.5, 5.496, 9.564], [-15.417, 5.356, 9.602], [-1.79, 1.462, 9.53], [-5.576, 1.353, 9.607], [-17.279, 1.398, 9.589], [-9.471, 1.305, 9.738], [-0.072, 4.288, 11.324], [-6.855, 4.084, 11.355], [-3.492, 4.246, 11.371], [-15.647, 3.842, 11.386], [-12.292, 4.405, 11.484], [-19.005, 1.631, 11.447], [-13.68, 2.447, 11.497], [-9.174, 2.307, 11.96], [-2.699, 1.939, 11.96], [-5.364, 0.535, 12.012], [-1.776, 4.842, 13.039], [-17.56, 3.583, 13.041], [-5.018, 3.33, 13.075], [-14.359, 4.872, 13.122], [-8.132, 4.728, 13.23], [-11.226, 3.447, 13.3], [-16.729, 0.899, 13.75], [-7.097, 1.836, 13.825], [-10.25, 0.744, 13.939], [-0.707, 2.032, 13.89], [-13.411, 2.073, 13.972], [-3.846, 0.816, 14.119], [-6.07, 4.792, 14.938], [-2.87, 3.407, 14.91], [-15.527, 3.455, 14.917], [-18.728, 4.88, 14.916], [-12.38, 4.826, 15.061], [-9.146, 3.347, 15.111], [-14.506, 0.754, 15.93], [-11.336, 2.137, 15.968], [-1.81, 0.74, 15.932], [-17.646, 2.205, 15.945], [-4.999, 2.168, 16.005], [-8.154, 0.706, 16.019], [-3.832, 4.812, 17.053], [-16.498, 4.849, 17.025], [-10.174, 4.83, 17.113], [-0.638, 3.461, 17.028], [-13.328, 3.434, 17.12], [-7.035, 3.422, 17.103], [-18.74, 0.782, 17.86], [-12.41, 0.773, 17.924], [-6.06, 0.758, 17.946], [-2.884, 2.105, 17.903], [-15.575, 2.116, 17.89], [-9.245, 2.088, 17.969], [-4.9, 3.432, 18.997], [-17.582, 3.446, 18.938], [-11.236, 3.437, 19.044], [-14.41, 4.852, 18.998], [-8.065, 4.84, 19.048], [-1.713, 4.856, 18.946], [-0.523, 2.121, 20.034], [-13.24, 2.11, 20.108], [-6.897, 2.107, 20.116], [-16.407, 0.781, 20.071], [-10.065, 0.765, 20.156], [-3.722, 0.776, 20.06], [-15.496, 3.436, 20.878], [-9.135, 3.438, 20.963], [-2.78, 3.426, 20.872], [-18.651, 4.846, 20.842], [-12.331, 4.832, 20.943], [-5.949, 4.833, 20.963]]}, "structure_relaxed_in_r2scan": {"lattice_angstrom": [[0.0, 5.388, 0.0], [-19.049, 0.0, 0.0], [9.251, -0.18, 38.024]], "species": ["Ti", "Ti", "Ti", "Ti", "Ti", "Ti", "Ge", "Ge", "Ge", "Ge", "Ge", "Ge", "Ge", "Ge", "Ge", "Ge", "Ge", "Ge", "Ti", "Ti", "Ti", "Ti", "Ti", "Ti", "Ti", "Zn", "Zn", "Zn", "S", "S", "Zn", "S", "S", "S", "S", "S", "S", "S", "S", "Zn", "Zn", "S", "Zn", "Zn", "Zn", "Zn", "Zn", "Zn", "Zn", "Zn", "S", "S", "S", "S", "S", "S", "S", "S", "S", "S", "Zn", "Zn", "Zn", "Zn", "Zn", "S", "S", "S", "S", "S", "Zn", "Zn", "Zn", "Zn", "Zn", "S", "S", "S", "S", "S", "Zn", "Zn", "Zn", "Zn", "Zn", "S", "S", "S", "S", "S", "Zn", "Zn", "Zn", "Zn", "Zn", "S", "S", "S", "S", "S", "Zn", "Zn", "Zn", "Zn", "Zn", "S", "S", "S", "S", "S", "Zn", "Zn", "Zn", "Zn", "Zn", "S", "S", "S", "S", "S", "Zn", "Zn", "Zn", "Zn", "Zn", "S", "S", "S", "S", "S", "Zn", "Zn", "Zn", "Zn", "Zn", "Zn", "Zn", "Zn", "S", "Zn", "Zn", "S", "S", "S", "S", "S", "S", "S", "S", "S", "Ti", "Zn", "Zn", "Zn", "Ti", "Ti", "Ti", "Ti", "Ti", "Ti", "Ti", "Ge", "Ge", "Ge", "Ge", "Ge", "Ge", "Ge", "Ge", "Ge", "Ge", "Ge", "Ge", "Ti", "Ti", "Ti", "Ti", "Ti", "Ti", "Ge", "Ge", "Ge", "Ge", "Ge", "Ge", "Ge", "Ge", "Ge", "Ge", "Ge", "Ge", "Ti", "Ti", "Ti", "Ti", "Ti", "Ti", "Ge", "Ge", "Ge", "Ge", "Ge", "Ge", "Ge", "Ge", "Ge", "Ge", "Ge", "Ge"], "cartesian_positions_angstrom": [[-10.943, 0.902, -16.135], [-14.158, 2.295, -16.069], [-1.459, 2.35, -16.009], [-4.635, 0.932, -16.035], [-7.76, 2.307, -16.039], [-17.24, 0.939, -15.915], [-9.922, 3.592, -15.187], [-6.726, 5.014, -15.09], [-13.052, 5.067, -15.086], [-0.38, 5.072, -15.014], [-3.601, 3.581, -14.993], [-16.247, 3.572, -14.996], [-12.005, 2.225, -14.128], [-8.898, 0.918, -14.112], [-2.569, 0.985, -14.032], [-5.721, 2.218, -14.005], [-18.433, 2.301, -13.902], [-15.127, 1.01, -13.755], [-7.886, 3.654, -13.294], [-10.942, 4.929, -13.254], [-14.124, 3.704, -13.206], [-4.685, 5.018, -13.171], [-1.508, 3.728, -13.144], [-17.306, 4.981, -13.142], [-13.142, 1.315, -11.95], [-10.135, 1.69, -11.876], [-1.278, 1.372, -11.857], [-16.845, 1.973, -11.772], [-9.579, 3.868, -11.642], [-6.597, 4.641, -11.59], [-5.404, 2.556, -11.519], [-0.092, 4.707, -11.519], [-12.61, 4.404, -11.509], [-3.411, 3.927, -11.441], [-15.848, 4.044, -11.442], [-9.566, 1.16, -9.558], [-17.171, 1.375, -9.479], [-1.868, 1.401, -9.516], [-5.581, 1.432, -9.501], [-7.507, 5.442, -9.57], [-3.7, 5.378, -9.574], [-13.468, 1.357, -9.51], [-15.37, 5.312, -9.484], [-11.562, 5.345, -9.442], [-0.008, 5.448, -9.3], [-9.495, 2.638, -7.753], [-1.935, 2.732, -7.621], [-17.134, 2.698, -7.593], [-5.667, 2.743, -7.603], [-13.372, 2.696, -7.597], [-7.607, 4.032, -7.694], [-3.794, 4.102, -7.611], [-11.438, 3.96, -7.622], [-15.249, 4.037, -7.571], [-19.044, 4.012, -7.542], [-13.322, 1.329, -5.712], [-9.518, 1.357, -5.753], [-5.729, 1.354, -5.72], [-1.908, 1.366, -5.716], [-17.144, 1.343, -5.697], [-11.401, -0.014, -5.734], [-7.631, -0.021, -5.755], [-3.813, 0.03, -5.7], [-0.012, 0.02, -5.685], [-15.239, 0.017, -5.69], [-11.43, 4.041, -3.81], [-7.62, 4.041, -3.81], [-3.81, 4.041, -3.81], [0.0, 4.041, -3.81], [-15.24, 4.041, -3.81], [-9.525, 2.694, -3.81], [-5.715, 2.694, -3.81], [-1.905, 2.694, -3.81], [-17.144, 2.694, -3.81], [-13.335, 2.694, -3.81], [-9.525, 1.347, -1.905], [-5.715, 1.347, -1.905], [-1.905, 1.347, -1.905], [-17.144, 1.347, -1.905], [-13.335, 1.347, -1.905], [-7.62, 0.0, -1.905], [-3.81, 0.0, -1.905], [0.0, 0.0, -1.905], [-15.24, 0.0, -1.905], [-11.43, 0.0, -1.905], [-7.62, 4.041, 0.0], [-3.81, 4.041, 0.0], [0.0, 4.041, 0.0], [-15.24, 4.041, 0.0], [-11.43, 4.041, 0.0], [-5.715, 2.694, 0.0], [-1.905, 2.694, 0.0], [-17.144, 2.694, 0.0], [-13.335, 2.694, 0.0], [-9.525, 2.694, 0.0], [-5.715, 1.347, 1.905], [-1.905, 1.347, 1.905], [-17.144, 1.347, 1.905], [-13.335, 1.347, 1.905], [-9.525, 1.347, 1.905], [-3.81, 0.0, 1.905], [0.0, 0.0, 1.905], [-15.24, 0.0, 1.905], [-11.43, 0.0, 1.905], [-7.62, 0.0, 1.905], [-3.81, 4.041, 3.81], [0.0, 4.041, 3.81], [-15.24, 4.041, 3.81], [-11.43, 4.041, 3.81], [-7.62, 4.041, 3.81], [-1.905, 2.694, 3.81], [-17.144, 2.694, 3.81], [-13.335, 2.694, 3.81], [-9.525, 2.694, 3.81], [-5.715, 2.694, 3.81], [-1.919, 1.336, 5.693], [-17.125, 1.353, 5.706], [-13.318, 1.362, 5.736], [-9.523, 1.364, 5.774], [-5.726, 1.364, 5.757], [0.014, 0.05, 5.641], [-15.222, 0.01, 5.71], [-11.414, -0.013, 5.75], [-7.628, -0.007, 5.73], [-3.838, 0.014, 5.684], [-19.036, 3.981, 7.443], [-3.785, 4.043, 7.573], [-7.609, 4.01, 7.639], [-15.28, 4.081, 7.627], [-11.42, 4.052, 7.704], [-1.902, 2.7, 7.573], [-13.375, 2.755, 7.632], [-5.683, 2.694, 7.712], [-17.118, 2.665, 7.638], [-9.523, 2.661, 7.756], [-19.029, 5.35, 9.191], [-3.694, 5.465, 9.372], [-7.482, 5.449, 9.445], [-13.478, 1.361, 9.483], [-11.482, 5.489, 9.56], [-15.404, 5.366, 9.596], [-1.787, 1.452, 9.522], [-5.584, 1.37, 9.65], [-17.263, 1.398, 9.573], [-9.46, 1.313, 9.71], [-0.023, 4.298, 11.313], [-6.906, 4.135, 11.352], [-3.464, 4.247, 11.378], [-15.609, 3.84, 11.377], [-12.265, 4.45, 11.499], [-19.023, 1.676, 11.459], [-13.616, 2.478, 11.485], [-9.179, 2.344, 11.906], [-2.705, 1.989, 11.984], [-5.335, 0.495, 12.225], [-1.701, 4.863, 13.018], [-17.513, 3.552, 13.016], [-5.122, 3.32, 12.928], [-14.354, 4.892, 13.128], [-8.193, 4.738, 13.226], [-11.216, 3.441, 13.302], [-16.609, 0.883, 13.819], [-7.117, 1.859, 13.865], [-10.236, 0.757, 13.939], [-0.608, 2.009, 13.893], [-13.377, 2.077, 13.952], [-3.717, 0.81, 14.157], [-6.08, 4.74, 14.904], [-2.831, 3.382, 14.872], [-15.472, 3.433, 14.914], [-18.671, 4.864, 14.915], [-12.348, 4.859, 15.053], [-9.149, 3.338, 15.108], [-14.498, 0.777, 15.929], [-11.329, 2.087, 15.966], [-1.765, 0.765, 15.943], [-17.602, 2.18, 15.948], [-5.004, 2.183, 15.953], [-8.161, 0.7, 16.008], [-3.836, 4.78, 16.98], [-16.514, 4.831, 16.979], [-10.204, 4.808, 17.071], [-0.646, 3.443, 16.986], [-13.333, 3.425, 17.076], [-7.065, 3.398, 17.073], [-18.71, 0.76, 17.876], [-12.386, 0.745, 17.957], [-6.034, 0.724, 17.921], [-2.868, 2.123, 17.899], [-15.545, 2.127, 17.916], [-9.236, 2.072, 17.993], [-4.936, 3.442, 18.98], [-17.606, 3.442, 18.927], [-11.263, 3.429, 19.039], [-14.447, 4.836, 18.98], [-8.093, 4.829, 19.029], [-1.745, 4.844, 18.915], [-0.62, 2.133, 19.959], [-13.339, 2.123, 20.038], [-6.987, 2.094, 20.041], [-16.503, 0.767, 19.995], [-10.157, 0.736, 20.099], [-3.822, 0.744, 19.979], [-15.538, 3.439, 20.894], [-9.173, 3.426, 20.977], [-2.832, 3.421, 20.874], [-18.692, 4.84, 20.843], [-12.378, 4.817, 20.967], [-6.001, 4.813, 20.972]]}}, {"contact_face": "(111)", "contact_strains_percent": [6.8, -1.4], "area_angstrom2": 102.6, "formula": "Ge56S65Ti33Zn59", "electron_barrier_eV": 1.54, "hole_barrier_eV": 1.82, "interface_energy_J_per_m2": 0.73, "rough_electron_barriers_at_the_semiconductors_upper_and_lower_faces_from_the_field_in_its_middle_eV": [1.21, 1.87], "k_mesh": [6, 2, 1], "largest_force_eV_per_angstrom": 0.073, "relaxation_settled": true, "thickest_mixed_layer_angstrom": 0.0, "contact_atoms": 89, "contact_atoms_over_3.6_angstrom_from_the_semiconductors": 58, "structure_from_the_learned_potential": {"lattice_angstrom": [[0.0, 5.388, 0.0], [-19.049, 0.0, 0.0], [-7.611, 0.781, 38.691]], "species": ["Ge", "Ge", "Ge", "Ge", "Ge", "Ge", "Ge", "Ge", "Ge", "Ge", "Ge", "Ge", "Ti", "Ti", "Ti", "Ti", "Ti", "Ti", "Ti", "Ge", "Ge", "Ge", "Ge", "Ti", "S", "S", "Zn", "S", "Zn", "S", "S", "S", "S", "S", "S", "S", "Zn", "Zn", "Zn", "Zn", "Zn", "Zn", "Zn", "Zn", "Zn", "Zn", "S", "S", "S", "S", "S", "S", "S", "S", "S", "S", "Zn", "Zn", "Zn", "Zn", "Zn", "S", "S", "S", "S", "S", "Zn", "Zn", "Zn", "Zn", "Zn", "S", "S", "S", "S", "S", "Zn", "Zn", "Zn", "Zn", "Zn", "S", "S", "S", "S", "S", "Zn", "Zn", "Zn", "Zn", "Zn", "S", "S", "S", "S", "S", "Zn", "Zn", "Zn", "Zn", "Zn", "S", "S", "S", "S", "S", "Zn", "Zn", "Zn", "Zn", "Zn", "S", "S", "S", "S", "S", "Zn", "Zn", "Zn", "Zn", "Zn", "S", "S", "S", "S", "Zn", "Zn", "S", "Zn", "Zn", "Zn", "Zn", "Zn", "Zn", "S", "S", "Zn", "S", "Zn", "S", "S", "S", "S", "S", "Zn", "Zn", "S", "S", "Ti", "Ti", "Ti", "Ge", "Ge", "Ge", "Ge", "Ti", "Ti", "Ti", "Ge", "Ti", "Ti", "Ti", "Ge", "Ge", "Ge", "Ge", "Ge", "Ge", "Ge", "Ge", "Ge", "Ge", "Ge", "Ge", "Ge", "Ge", "Ge", "Ti", "Ti", "Ti", "Ti", "Ti", "Ti", "Ti", "Ti", "Ge", "Ge", "Ge", "Ge", "Ge", "Ge", "Ge", "Ge", "Ge", "Ge", "Ge", "Ge", "Ge", "Ge", "Ge", "Ge", "Ti", "Ti", "Ti", "Ti", "Ti", "Ti", "Ti", "Ti", "Ge", "Ge", "Ge", "Ge"], "cartesian_positions_angstrom": [[-1.988, 2.505, -15.743], [-11.432, 5.23, -15.742], [-16.211, 3.832, -15.684], [-6.705, 1.112, -15.572], [-15.568, 1.198, -15.453], [-10.815, 2.436, -15.433], [-6.075, 3.756, -15.324], [-1.308, 5.106, -15.215], [-4.066, 1.038, -14.417], [-13.652, 3.926, -14.304], [-8.908, 5.217, -14.262], [-18.2, 2.314, -14.124], [-13.114, 1.206, -14.173], [-8.39, 2.558, -14.039], [-3.607, 3.7, -14.042], [-17.866, 5.033, -14.043], [-11.182, 3.93, -13.285], [-15.729, 2.578, -13.134], [-6.195, 4.943, -13.036], [-1.201, 3.224, -12.995], [-10.701, 1.22, -12.994], [-5.909, 2.192, -12.97], [-15.371, 5.338, -12.923], [-1.847, 0.611, -12.764], [-3.902, 4.861, -11.91], [-19.008, 4.813, -11.808], [-13.25, 2.409, -11.531], [-7.664, 4.089, -11.379], [-9.499, 2.665, -11.232], [-15.179, 3.811, -11.132], [-11.468, 3.962, -10.988], [-1.91, 1.417, -9.789], [-17.12, 1.424, -9.652], [-5.723, 1.449, -9.658], [-13.367, 1.296, -9.454], [-9.48, 1.328, -9.388], [-3.835, 0.174, -9.494], [-7.503, 5.445, -9.425], [-19.03, 0.217, -9.413], [-15.35, 5.439, -9.333], [-11.432, 5.495, -9.242], [-1.916, 2.69, -7.802], [-17.159, 2.648, -7.701], [-5.695, 2.658, -7.707], [-13.353, 2.707, -7.591], [-9.487, 2.736, -7.526], [-3.808, 4.061, -7.716], [-0.004, 4.044, -7.704], [-7.585, 4.047, -7.586], [-15.262, 4.017, -7.538], [-11.426, 4.019, -7.486], [-13.35, 1.346, -5.697], [-9.504, 1.334, -5.68], [-5.681, 1.363, -5.735], [-1.906, 1.383, -5.794], [-17.178, 1.354, -5.73], [-11.434, 0.039, -5.651], [-7.571, 0.017, -5.697], [-3.782, -0.013, -5.759], [-0.03, -0.017, -5.753], [-15.277, 0.023, -5.683], [-11.43, 4.041, -3.81], [-7.62, 4.041, -3.81], [-3.81, 4.041, -3.81], [0.0, 4.041, -3.81], [-15.24, 4.041, -3.81], [-9.525, 2.694, -3.81], [-5.715, 2.694, -3.81], [-1.905, 2.694, -3.81], [-17.144, 2.694, -3.81], [-13.335, 2.694, -3.81], [-9.525, 1.347, -1.905], [-5.715, 1.347, -1.905], [-1.905, 1.347, -1.905], [-17.144, 1.347, -1.905], [-13.335, 1.347, -1.905], [-7.62, 0.0, -1.905], [-3.81, 0.0, -1.905], [0.0, 0.0, -1.905], [-15.24, 0.0, -1.905], [-11.43, 0.0, -1.905], [-7.62, 4.041, 0.0], [-3.81, 4.041, 0.0], [0.0, 4.041, 0.0], [-15.24, 4.041, 0.0], [-11.43, 4.041, 0.0], [-5.715, 2.694, 0.0], [-1.905, 2.694, 0.0], [-17.144, 2.694, 0.0], [-13.335, 2.694, 0.0], [-9.525, 2.694, 0.0], [-5.715, 1.347, 1.905], [-1.905, 1.347, 1.905], [-17.144, 1.347, 1.905], [-13.335, 1.347, 1.905], [-9.525, 1.347, 1.905], [-3.81, 0.0, 1.905], [0.0, 0.0, 1.905], [-15.24, 0.0, 1.905], [-11.43, 0.0, 1.905], [-7.62, 0.0, 1.905], [-3.81, 4.041, 3.81], [0.0, 4.041, 3.81], [-15.24, 4.041, 3.81], [-11.43, 4.041, 3.81], [-7.62, 4.041, 3.81], [-1.905, 2.694, 3.81], [-17.144, 2.694, 3.81], [-13.335, 2.694, 3.81], [-9.525, 2.694, 3.81], [-5.715, 2.694, 3.81], [-1.944, 1.32, 5.676], [-17.143, 1.354, 5.723], [-13.315, 1.353, 5.711], [-9.486, 1.377, 5.777], [-5.736, 1.369, 5.795], [-0.007, 0.03, 5.66], [-15.23, 0.03, 5.662], [-11.386, 0.032, 5.676], [-7.606, -0.03, 5.762], [-3.868, -0.025, 5.747], [-0.009, 4.002, 7.5], [-15.238, 4.051, 7.532], [-11.386, 4.044, 7.554], [-3.89, 4.011, 7.691], [-1.966, 2.719, 7.524], [-13.314, 2.738, 7.587], [-7.585, 4.08, 7.76], [-17.138, 2.707, 7.623], [-9.471, 2.708, 7.731], [-5.749, 2.596, 7.826], [-19.012, 5.441, 9.294], [-15.244, 5.508, 9.326], [-11.349, 5.481, 9.343], [-1.979, 1.169, 9.271], [-13.299, 1.359, 9.47], [-3.928, 5.294, 9.653], [-17.156, 1.394, 9.588], [-7.6, 5.459, 9.672], [-9.506, 1.428, 9.733], [-5.698, 1.409, 9.892], [0.031, 3.841, 10.986], [-15.307, 3.937, 11.014], [-11.387, 4.03, 11.147], [-1.883, 2.366, 11.132], [-13.27, 2.64, 11.438], [-7.764, 3.862, 11.477], [-3.592, 3.883, 11.606], [-17.154, 2.63, 11.805], [-9.738, 2.594, 12.024], [-5.736, 2.984, 12.415], [-15.164, 1.405, 12.931], [-0.941, 0.778, 12.92], [-10.485, 5.508, 13.058], [-5.624, 0.368, 13.156], [-0.611, 3.492, 13.265], [-14.905, 4.222, 13.321], [-8.187, 3.996, 13.926], [-7.874, 1.342, 13.854], [-3.255, 4.691, 14.037], [-12.936, 1.806, 14.19], [-17.64, 0.608, 14.229], [-17.164, 3.284, 14.346], [-2.729, 2.016, 14.354], [-12.532, 4.534, 14.359], [-10.539, 2.773, 14.652], [-5.723, 3.529, 15.05], [-15.184, 0.529, 15.497], [-0.893, 4.706, 15.521], [-0.352, 1.941, 15.708], [-4.994, 0.553, 15.692], [-14.583, 3.163, 15.809], [-9.664, 4.926, 15.786], [-17.44, 4.626, 16.657], [-3.195, 3.365, 16.606], [-7.781, 2.092, 16.421], [-12.479, 0.54, 16.586], [-16.894, 1.967, 16.932], [-2.596, 0.703, 16.922], [-7.26, 4.72, 16.959], [-12.039, 3.226, 16.916], [-0.57, 3.32, 17.977], [-5.362, 1.979, 17.838], [-10.082, 0.593, 18.013], [-14.834, 4.605, 17.986], [0.018, 0.622, 18.261], [-4.798, 4.669, 18.219], [-9.506, 3.259, 18.051], [-14.221, 1.874, 18.256], [-17.092, 3.27, 19.227], [-2.863, 1.979, 19.193], [-7.583, 0.66, 19.186], [-12.336, 4.606, 19.197], [-16.506, 0.558, 19.505], [-2.264, 4.675, 19.464], [-7.004, 3.324, 19.483], [-11.74, 1.952, 19.512], [-14.588, 3.256, 20.489], [-0.337, 1.98, 20.457], [-5.099, 0.617, 20.5], [-9.777, 4.594, 20.425], [-14.007, 0.563, 20.804], [-18.788, 4.658, 20.726], [-4.513, 3.301, 20.754], [-9.246, 1.91, 20.793], [-16.75, 1.886, 21.755], [-2.49, 0.597, 21.734], [-7.271, 4.616, 21.791], [-12.038, 3.217, 21.772], [-16.196, 4.618, 22.112], [-1.934, 3.345, 22.066], [-6.775, 1.935, 22.167], [-11.472, 0.512, 22.0]]}, "structure_relaxed_in_r2scan": {"lattice_angstrom": [[0.0, 5.388, 0.0], [-19.049, 0.0, 0.0], [-7.624, 0.775, 38.696]], "species": ["Ge", "Ge", "Ge", "Ge", "Ge", "Ge", "Ge", "Ge", "Ge", "Ge", "Ge", "Ge", "Ti", "Ti", "Ti", "Ti", "Ti", "Ti", "Ti", "Ge", "Ge", "Ge", "Ge", "Ti", "S", "S", "Zn", "S", "Zn", "S", "S", "S", "S", "S", "S", "S", "Zn", "Zn", "Zn", "Zn", "Zn", "Zn", "Zn", "Zn", "Zn", "Zn", "S", "S", "S", "S", "S", "S", "S", "S", "S", "S", "Zn", "Zn", "Zn", "Zn", "Zn", "S", "S", "S", "S", "S", "Zn", "Zn", "Zn", "Zn", "Zn", "S", "S", "S", "S", "S", "Zn", "Zn", "Zn", "Zn", "Zn", "S", "S", "S", "S", "S", "Zn", "Zn", "Zn", "Zn", "Zn", "S", "S", "S", "S", "S", "Zn", "Zn", "Zn", "Zn", "Zn", "S", "S", "S", "S", "S", "Zn", "Zn", "Zn", "Zn", "Zn", "S", "S", "S", "S", "S", "Zn", "Zn", "Zn", "Zn", "Zn", "S", "S", "S", "S", "Zn", "Zn", "S", "Zn", "Zn", "Zn", "Zn", "Zn", "Zn", "S", "S", "Zn", "S", "Zn", "S", "S", "S", "S", "S", "Zn", "Zn", "S", "S", "Ti", "Ti", "Ti", "Ge", "Ge", "Ge", "Ge", "Ti", "Ti", "Ti", "Ge", "Ti", "Ti", "Ti", "Ge", "Ge", "Ge", "Ge", "Ge", "Ge", "Ge", "Ge", "Ge", "Ge", "Ge", "Ge", "Ge", "Ge", "Ge", "Ti", "Ti", "Ti", "Ti", "Ti", "Ti", "Ti", "Ti", "Ge", "Ge", "Ge", "Ge", "Ge", "Ge", "Ge", "Ge", "Ge", "Ge", "Ge", "Ge", "Ge", "Ge", "Ge", "Ge", "Ti", "Ti", "Ti", "Ti", "Ti", "Ti", "Ti", "Ti", "Ge", "Ge", "Ge", "Ge"], "cartesian_positions_angstrom": [[-1.873, 2.696, -15.747], [-11.382, 5.272, -15.732], [-16.166, 3.905, -15.692], [-6.658, 1.22, -15.658], [-15.557, 1.212, -15.453], [-10.789, 2.455, -15.446], [-6.007, 3.866, -15.353], [-1.232, 5.258, -15.189], [-3.945, 1.073, -14.377], [-13.635, 3.984, -14.274], [-8.82, 5.176, -14.153], [-18.188, 2.448, -14.164], [-13.094, 1.256, -14.206], [-8.374, 2.524, -14.068], [-3.589, 3.721, -13.998], [-17.798, 5.152, -14.035], [-11.156, 3.902, -13.289], [-15.702, 2.624, -13.204], [-6.209, 4.91, -13.003], [-1.266, 3.043, -12.973], [-10.676, 1.192, -13.048], [-5.896, 2.152, -13.074], [-15.358, 5.411, -12.859], [-1.951, 0.455, -12.524], [-3.975, 4.737, -11.806], [-19.011, 4.724, -11.838], [-13.262, 2.47, -11.574], [-7.632, 4.086, -11.338], [-9.48, 2.684, -11.274], [-15.23, 3.819, -11.154], [-11.464, 3.984, -11.006], [-1.936, 1.366, -9.794], [-17.152, 1.408, -9.634], [-5.735, 1.469, -9.621], [-13.374, 1.327, -9.495], [-9.497, 1.345, -9.414], [-3.88, 0.169, -9.429], [-7.514, 5.462, -9.42], [-19.036, 0.16, -9.452], [-15.352, 5.457, -9.346], [-11.447, 5.51, -9.26], [-1.925, 2.673, -7.797], [-17.175, 2.635, -7.7], [-5.721, 2.667, -7.678], [-13.364, 2.716, -7.612], [-9.502, 2.744, -7.547], [-3.814, 4.038, -7.681], [-0.024, 4.024, -7.7], [-7.604, 4.056, -7.574], [-15.276, 4.018, -7.551], [-11.44, 4.03, -7.501], [-13.358, 1.351, -5.706], [-9.517, 1.343, -5.686], [-5.689, 1.357, -5.719], [-1.908, 1.373, -5.79], [-17.182, 1.35, -5.721], [-11.444, 0.039, -5.659], [-7.588, 0.023, -5.694], [-3.789, -0.014, -5.75], [-0.03, -0.025, -5.761], [-15.279, 0.018, -5.693], [-11.43, 4.041, -3.81], [-7.62, 4.041, -3.81], [-3.81, 4.041, -3.81], [0.0, 4.041, -3.81], [-15.24, 4.041, -3.81], [-9.525, 2.694, -3.81], [-5.715, 2.694, -3.81], [-1.905, 2.694, -3.81], [-17.144, 2.694, -3.81], [-13.335, 2.694, -3.81], [-9.525, 1.347, -1.905], [-5.715, 1.347, -1.905], [-1.905, 1.347, -1.905], [-17.144, 1.347, -1.905], [-13.335, 1.347, -1.905], [-7.62, 0.0, -1.905], [-3.81, 0.0, -1.905], [0.0, 0.0, -1.905], [-15.24, 0.0, -1.905], [-11.43, 0.0, -1.905], [-7.62, 4.041, 0.0], [-3.81, 4.041, 0.0], [0.0, 4.041, 0.0], [-15.24, 4.041, 0.0], [-11.43, 4.041, 0.0], [-5.715, 2.694, 0.0], [-1.905, 2.694, 0.0], [-17.144, 2.694, 0.0], [-13.335, 2.694, 0.0], [-9.525, 2.694, 0.0], [-5.715, 1.347, 1.905], [-1.905, 1.347, 1.905], [-17.144, 1.347, 1.905], [-13.335, 1.347, 1.905], [-9.525, 1.347, 1.905], [-3.81, 0.0, 1.905], [0.0, 0.0, 1.905], [-15.24, 0.0, 1.905], [-11.43, 0.0, 1.905], [-7.62, 0.0, 1.905], [-3.81, 4.041, 3.81], [0.0, 4.041, 3.81], [-15.24, 4.041, 3.81], [-11.43, 4.041, 3.81], [-7.62, 4.041, 3.81], [-1.905, 2.694, 3.81], [-17.144, 2.694, 3.81], [-13.335, 2.694, 3.81], [-9.525, 2.694, 3.81], [-5.715, 2.694, 3.81], [-1.938, 1.311, 5.672], [-17.133, 1.341, 5.712], [-13.303, 1.346, 5.715], [-9.482, 1.355, 5.769], [-5.729, 1.347, 5.776], [-0.005, 0.025, 5.662], [-15.214, 0.026, 5.656], [-11.379, 0.016, 5.684], [-7.599, -0.049, 5.767], [-3.864, -0.039, 5.751], [-0.006, 3.992, 7.502], [-15.211, 4.038, 7.523], [-11.368, 4.016, 7.559], [-3.869, 3.987, 7.678], [-1.961, 2.699, 7.527], [-13.29, 2.711, 7.609], [-7.572, 4.026, 7.735], [-17.126, 2.719, 7.588], [-9.449, 2.664, 7.732], [-5.725, 2.55, 7.811], [-19.019, 5.426, 9.299], [-15.21, 5.51, 9.304], [-11.342, 5.444, 9.356], [-1.97, 1.168, 9.288], [-13.275, 1.358, 9.526], [-3.92, 5.262, 9.649], [-17.149, 1.378, 9.535], [-7.547, 5.36, 9.677], [-9.463, 1.339, 9.71], [-5.685, 1.343, 9.836], [0.013, 3.878, 11.028], [-15.342, 3.945, 10.993], [-11.319, 3.907, 11.13], [-1.887, 2.376, 11.162], [-13.339, 2.654, 11.531], [-7.693, 3.748, 11.504], [-3.606, 3.895, 11.62], [-17.142, 2.613, 11.701], [-9.68, 2.46, 12.009], [-5.686, 2.973, 12.557], [-15.292, 1.424, 12.975], [-0.992, 0.837, 12.946], [-10.525, 5.364, 12.915], [-5.736, 0.334, 13.176], [-0.626, 3.593, 13.297], [-14.93, 4.248, 13.292], [-8.174, 3.95, 13.966], [-7.906, 1.305, 14.014], [-3.315, 4.799, 14.042], [-13.02, 1.967, 14.235], [-17.725, 0.716, 14.281], [-17.187, 3.398, 14.302], [-2.828, 2.11, 14.329], [-12.553, 4.668, 14.317], [-10.591, 2.873, 14.577], [-5.747, 3.55, 15.172], [-15.167, 0.649, 15.51], [-0.953, 4.788, 15.538], [-0.406, 2.044, 15.744], [-5.075, 0.633, 15.717], [-14.664, 3.284, 15.797], [-9.658, 4.889, 15.864], [-17.435, 4.694, 16.653], [-3.214, 3.431, 16.622], [-7.855, 2.092, 16.548], [-12.421, 0.634, 16.555], [-16.909, 2.046, 16.933], [-2.647, 0.761, 16.944], [-7.264, 4.763, 17.003], [-12.071, 3.341, 16.903], [-0.57, 3.38, 17.995], [-5.384, 2.053, 17.883], [-10.063, 0.669, 18.051], [-14.84, 4.668, 17.986], [0.003, 0.685, 18.265], [-4.794, 4.73, 18.258], [-9.54, 3.327, 18.132], [-14.224, 1.946, 18.268], [-17.089, 3.319, 19.227], [-2.842, 2.069, 19.214], [-7.576, 0.732, 19.23], [-12.325, 4.686, 19.2], [-16.516, 0.617, 19.506], [-2.26, 4.755, 19.481], [-7.004, 3.396, 19.518], [-11.744, 2.013, 19.532], [-14.575, 3.323, 20.49], [-0.322, 2.034, 20.469], [-5.081, 0.675, 20.498], [-9.761, 4.657, 20.448], [-13.996, 0.634, 20.794], [-18.771, 4.706, 20.733], [-4.499, 3.359, 20.76], [-9.258, 1.963, 20.851], [-16.727, 1.939, 21.764], [-2.47, 0.67, 21.751], [-7.251, 4.7, 21.799], [-12.003, 3.264, 21.823], [-16.192, 4.671, 22.114], [-1.937, 3.417, 22.075], [-6.759, 2.021, 22.198], [-11.42, 0.576, 22.041]]}}], "notes_on_the_results": {"notes": ["in cells 1 and 3 the two interfaces together are rich in the semiconductor's anions, as the search could choose among a face's endings and add atoms; a real contact with fewer to draw on could have another barrier", "the search could add or remove atoms at the chemical potentials given, as if from a reservoir, and the interface energy includes what that gained; had the two crystals been their only source, with pure elements left over, the same cells would give 1.36 J/m², or less if those elements reacted in turn", "the calculated gap is 0.2 to 0.4 eV narrower than the measured one"]}, "run_times": ["structure search with the learned potential PET-MAD, 3 runs (129 to 213 atoms): 828 to 953 s each on 16 vCPUs (AMD EPYC, Intel Xeon).", "r²SCAN relaxation in our DFT code (129 atoms): 267 s on 16 vCPUs (AMD EPYC).", "r²SCAN single point in our DFT code (129 atoms): 359 s on 16 vCPUs (AMD EPYC).", "r²SCAN relaxation in our DFT code, 2 runs (209 to 213 atoms): 550 to 771 s each on 60 vCPUs (Intel Xeon).", "r²SCAN single point in our DFT code, 2 runs (209 to 213 atoms): 217 to 223 s each on 60 vCPUs (Intel Xeon)."]}